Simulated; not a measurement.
{"formula": "Co5Pt4", "space_group": "I4/mmm", "property": "optical response and colour of a metal", "method": {"name": "r²SCAN", "program": "dft", "known_error": "In our tests on 21 metals, its reflectance near 633 nm missed the measured one by 4 percentage points in the median, but by 19 to 28 in copper, TiN and AuAl₂, and in an earlier test by 38 in VN."}, "notes": ["The spectrum is that of independent particles, without local fields or spin–orbit coupling. The free electrons' damping isn't calculated, but taken as 0.1 eV. The transitions between bands are smeared by 0.1 eV, and their lifetimes, which would smooth peaks and dips, are left out.", "A reflectance is a flat surface's at normal incidence, and the colour is that of its mirror reflection in daylight. They and ε are means over polarisations. The film is free-standing and has that mean ε, and the sunlight is AM1.5G. The sphere is far smaller than the wavelength, and a value for a range is a mean over photon energy.", "These are the figures of the magnetic order that is given, and can change much with that order. The plasma energy and colour can be far off if the moments are false.", "The lowest plasmon is taken as the first energy at which ε₁ rises through zero with an ε₂ under 2, or under 5 if that zero is sharp. The strongest peak of energy loss can lie far higher. Over 8 eV ε₁ often grazes zero, so the plasmon can be many eV wide, and another zero could have counted. Its energy hasn't been tested against measurement.", "The remaining notes are on the crystal's structure and ground state.", "r²SCAN puts the magnetic metals Cr, Fe and Co too low in energy beside many of their compounds, so one that has been made can seem unstable, most of all where that element is among its competing phases.", "r²SCAN can give a metal moments that are too large, or that the real one lacks, and can choose the wrong order."], "values": {"unscreened_plasma_energy_of_free_electrons_eV": 5.68, "least_unscreened_plasma_energy_over_polarisations_eV": 5.55, "polarisation_of_plasmon_and_onset": "none, as they are those of the mean ε", "lowest_plasmon_eV": 23.46, "interband_onset_eV": null, "reflectance_percent": {"450 nm": 66, "550 nm": 68, "633 nm": 70, "650 nm": 70}, "permittivity_at_633_nm": {"ε1": -15, "ε2": 27}, "interband_ε2": {"0.5 eV": 103, "0.75 eV": 61, "1 eV": 50, "1.25 eV": 48, "1.5 eV": 36, "2 eV": 26, "3 eV": 12, "5 eV": 6.2}, "plasmonic_quality_−ε1/ε2_at_633_nm": 0.56, "colour_CIELAB": {"L*": 86, "a*": 0, "b*": 2, "C*": 2}, "sunlight_absorbed_by_an_opaque_piece_percent": 28, "daylight_through_a_10_nm_film_percent": 17, "width_of_hyperbolic_range_eV": 0.0, "absorption_of_a_small_sphere_in_water_um2_per_um3": {"400 to 700 nm": 13, "700 to 1350 nm": 3.1}, "mean_interband_ε2_from_800_to_2500_nm": 55}, "structure": {"cell": {"a": 7.86, "c": 3.794}, "sites": [["Co", "2a", 0, 0, 0], ["Co", "8h", 0.3431, 0.3431, 0], ["Pt", "8i", 0.3201, 0, 0]], "relaxed_in": "r²SCAN", "starting_structure": "a calculated one from the Alexandria database"}, "ground_state": {"method": "r²SCAN", "program": "dft", "energy_above_hull_meV_per_atom": 22, "magnetic_order": "ferromagnetic"}, "notes_on_the_results": {"notes": ["The DFT code found the electrons' ground state again for the spectrum, with its own PAW datasets, at the structure that an earlier build had relaxed. The spectrum's ε₁ includes, at each photon energy, the part from the empty bands above those that are summed, and from the atoms' cores where their datasets allow that.", "The free electrons' plasma energy is 5.68 eV (5.5 across c and 5.9 along c). The mean ε₁ first rises through zero at 7.62 eV, but with an ε₂ of 4.2 that is too damped to count as a plasmon. With such a loss a zero counts only if its width is under a fifth of its energy, and this one's width is more than that energy. The lowest zero that is sharp, or has little loss, is the plasmon at 23.46 eV.", "The mean ε₂ of the transitions between bands is already over 1 at 0.3 eV, the lowest energy that is looked at, so no onset is given. A clear window, in which it stays under 1 just above the plasmon, is looked for only where the plasmon lies under 5 eV.", "The absorption of a small sphere of it in water has no strong, clear peak between 0.5 and 5 eV, but rises to 87 μm² per μm³ by 5 eV. The sphere's plasmon needs ε₁ near −3.5 and a small ε₂.", "From 7.49 eV to 7.71 eV, ε₁ is negative for one polarisation and positive for another. But to count as hyperbolic it has to be larger in size than ε₂ in both, and no such range is 0.05 eV wide. Within that stretch it comes nearest at 7.59 eV, where ε is −0.06 + 4.2i across c and 0.07 + 4.3i along c.", "ε₁ only grazes zero at the plasmon of 23.46 eV, so a small change in ε₁ would remove that crossing. At energies just above the plasmon it stays under 0.03, and it turns negative again at 23.90 eV. It then stays negative to the spectrum's end, at 24.00 eV."]}, "run_times": {"this_property": ["r²SCAN single point with independent-particle optics (9 atoms, 1,029 k-points, 83 empty bands, k·p interpolation between the k-points, spin-polarised): 2.5 min on 16 vCPUs (Intel Xeon)."]}}